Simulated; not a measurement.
{"formula": "Li2RaMnV2O8", "space_group": "P-3", "property": "electric field gradients and quadrupole couplings", "method": {"name": "r²SCAN+U (U = 1.7 eV on Mn and 1 eV on V)", "program": "dft", "known_error": "In our tests on 74 crystals, none a known magnet or with a U, 83 quadrupole couplings lay typically 10% from the measured ones, but small ones can be far off, and in four salts with nearly degenerate d orbitals Fe's Mössbauer splittings were mostly 1.6 to 3 times too large."}, "notes": ["The gradients are for atoms at rest. Vzz is the tensor's principal value of largest size. A coupling is the size of eQVzz/h, for the isotope's tabulated quadrupole moment Q (Stone, IAEA, INDC(NDS)-0833, 2021). A site's number counts its element's sites in the structure's order.", "We haven't compared a gradient at Ra with measurement, so the known error doesn't cover it.", "The gradients are those of the magnetic state, whose order, uneven filling of the orbitals or slight distortion can give a site a gradient or an asymmetry that the structure's symmetry forbids. Where it makes a site's atoms differ, the largest is given. An NQR line leaves out the hyperfine field of that order, which would split it.", "The values leave out spin–orbit coupling.", "The remaining notes are on the crystal's structure and ground state.", "Nearly all the compounds of Ra from which the hull is built are copies of like elements' compounds, so a missing competing phase is likelier than usual.", "In our tests on oxides of divalent Mn or Ni, the gap in r²SCAN with a U was mostly too narrow, by up to 1.8 eV.", "r²SCAN+U can choose the wrong magnetic order, or give one to a crystal that really has none."], "caution": "The crystal's structure or ground state is in some doubt; see the notes after the results.", "structure": {"cell": {"a": 5.295, "c": 7.346}, "sites": [["Li", "2d", "1/3", "2/3", 0.2618], ["Ra", "1a", 0, 0, 0], ["Mn", "1b", 0, 0, 0.5], ["V", "2d", "1/3", "2/3", 0.7483], ["O", "2d", "1/3", "2/3", 0.9793], ["O", "6g", 0.0351, 0.3426, 0.6809]], "relaxed_in": "r²SCAN+U (U = 1.7 eV on Mn and 1 eV on V)", "starting_structure": "a guess, made by putting other elements into another crystal's structure, with its cell estimated from like compounds, by learned potentials and a fit to DFT's volumes"}, "values": {"sites": {"Li": {"Vzz_1e21_V_per_m2": 0.082, "asymmetry": 0.0, "isotope": "7Li", "quadrupole_coupling_size_MHz": 0.08, "highest_NQR_line_MHz": 0.04}, "Ra": {"Vzz_1e21_V_per_m2": -15.7, "asymmetry": 0.0}, "Mn": {"Vzz_1e21_V_per_m2": -0.92, "asymmetry": 0.01, "isotope": "55Mn", "quadrupole_coupling_size_MHz": 7.38, "highest_NQR_line_MHz": 2.21}, "V": {"Vzz_1e21_V_per_m2": 1.77, "asymmetry": 0.0, "Vzz_axis": "along c (towards a neighbouring O)", "isotope": "51V", "quadrupole_coupling_size_MHz": 2.23, "highest_NQR_line_MHz": 0.477}, "O1": {"Vzz_1e21_V_per_m2": 1.69, "asymmetry": 0.0, "isotope": "17O", "quadrupole_coupling_size_MHz": 1.04, "highest_NQR_line_MHz": 0.313}, "O2": {"Vzz_1e21_V_per_m2": 2.46, "asymmetry": 0.45, "isotope": "17O", "quadrupole_coupling_size_MHz": 1.52, "highest_NQR_line_MHz": 0.44}}}, "ground_state": {"method": "r²SCAN+U", "program": "dft", "energy_above_hull_meV_per_atom": 1, "magnetic_order": "antiferromagnetic", "kind_of_order_is_decided_in_this_method": false}, "notes_on_the_results": {"notes": ["By Löwdin's projections, V's d orbitals hold 3.27 electrons, and dxy + dx²−y² − (dxz + dyz)/2 − dz² is 0.00, with z along the axis of Vzz. These counts move charge from anions to cations, so they compare only between sites with like neighbours, and to about 0.03 electron. A positive imbalance makes Vzz more positive, but uneven p orbitals, which aren't counted, often outweigh it.", "The remaining notes are on the crystal's structure and ground state.", "The magnetic order is undecided, since the lowest states are too close to rank with confidence.", "The gap depends on the order: in r²SCAN+U and on the same k-points, another state, with a net moment of 5.0 μB per formula unit, has a gap that is 0.13 eV narrower."]}, "run_times": {"this_property": ["r²SCAN+U single point with electric field gradients (28 atoms, 96 k-points, spin-polarised): 1.8 min on 16 vCPUs (Intel Xeon).", "r²SCAN+U single point (28 atoms, 96 k-points, spin-polarised): 1.8 min on 16 vCPUs (Intel Xeon).", "Together these used 56 vCPU-minutes."]}}